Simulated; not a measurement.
{"formula": "LiHfF5", "space_group": "C2/c", "property": "spin–orbit splittings at the band edges", "method": {"name": "r²SCAN with spin–orbit coupling", "program": "dft", "known_error": "In our tests on 11 semiconductors with no atom heavier than tellurium, r²SCAN's split-off energies were typically 5% under the measured ones (in Carrier and Wei, arXiv:cond-mat/0403409), while its gaps are usually too narrow, and its spin splittings have had only one test against measurement (Sakano et al., arXiv:1205.3005)."}, "notes": ["The bands, and so the gap, were made self-consistent with spin–orbit coupling, with no atom moved.", "The crystal has an inversion, which with time reversal keeps every level twofold, so no band's spins are split.", "Coordinates of k are in the reciprocal axes of the conventional cell.", "The remaining notes are on the crystal's structure and ground state.", "The gap of a halide in r²SCAN is typically 25 to 35% too narrow, by our tests."], "caution": "The crystal's structure or ground state is in some doubt; see the notes after the results.", "values": {"r²SCAN_gap_without_the_coupling_eV": 7.7, "r²SCAN_gap_with_the_coupling_eV": 7.61, "valence_top_at": "Γ", "conduction_bottom_at": "near k = (0.67, 0, 0)", "valence_spin_splitting_meV": 0, "valence_spin_splitting_coefficient_α_eV_Å": 0, "conduction_spin_splitting_meV": 0, "conduction_spin_splitting_coefficient_α_eV_Å": 0}, "structure": {"cell": {"a": 8.366, "b": 7.142, "c": 7.998, "beta": 119.84}, "sites": [["Li", "4e", 0, 0.4287, 0.25], ["Hf", "4a", 0, 0, 0], ["F", "4e", 0, 0.9253, 0.25], ["F", "8f", 0.0318, 0.2632, 0.4465], ["F", "8f", 0.2301, 0.4639, 0.8517]], "relaxed_in": "r²SCAN", "starting_structure": "a calculated one from the Alexandria database"}, "ground_state": {"method": "r²SCAN", "program": "dft", "energy_above_hull_meV_per_atom": 61, "magnetic_order": "none"}, "notes_on_the_results": {"notes": ["Without the coupling, neither edge is a threefold level that lies clear of the other bands, so no split-off energy is given.", "The remaining notes are on the crystal's structure and ground state.", "Learned potentials relaxed some other structures of this formula and put them higher, and DFT didn't calculate them, so one may still be lower."]}, "run_times": {"this_property": ["r²SCAN+SOC single point with band energies (14 atoms, 60 k-points, with a search for the band edges over many further k-points): 16 s on 16 vCPUs (Intel Xeon)."]}}